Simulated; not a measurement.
{"material": "amorphous SiO₂/largely crystalline HfO₂ with an oxide layer of 75% Nb and 25% Th", "family": "dipole layers between amorphous silica and largely crystalline hafnia", "design": {"dopant": "Nb", "codopant": "Th", "share": 25}, "added_cations_1e14_per_cm2": {"Nb": 5.44, "Th": 1.81}, "method": "Learned potentials made this structure. NEP89 quenched the two films, and PET-MAD relaxed them, and then, with every mass set to 25 u, melted the middle of the stack at 5000 K, held it at 3200 K for 4.5 ps, cooled it to 1400 K in 9 ps and then to 100 K, and relaxed it. r²SCAN at 500 eV (PAW, Γ point, dipole correction) then relaxed it for up to 12 steps, towards 0.12 eV/Å. Atoms tagged 0 stayed where the potentials put them, and those tagged 2 moved as one body. The undoped stacks' and crystalline oxides' values were calculated beforehand in the DFT code, with the same PAW files. A threshold shift is the vacuum step of a blank, which is the same stack with a layer of HfO₂, less this stack's.", "check_against_measurements": "This method missed its check: for six elements, differences between mean shifts were 0.32 V off, where 0.25 was allowed and predicting no change gives 0.44. That supports a large change's direction, and not its size. The other quantities are unchecked. No measured shift was compared for Nb. No measured shift was compared for Th.", "limits": "There is no silicon channel, gate metal or fixed charge, and the layer was put at the interface by hand. The potentials have no explicit long-range electrostatics. PET-MAD's energies favour large dipoles more than r²SCAN's do, so it probably exaggerates differences between layers. The slab's free faces can set its gap. The melt's height is fixed by an assumed volume for each oxide, which the added thickness mostly repeats.", "note": "This is one small glass. Its step scatters from glass to glass by 0.6 to 1.2 V, depending on the layer, so only the mean of many is a prediction. A state's shares are as the DFT code divides it among the atoms, and another division would give other shares.", "zero_of_the_shifts": "The blank only adds HfO₂ to HfO₂, which should shift nothing, yet its vacuum step lies 0.26 ± 0.05 V from that of the stack with no layer, for an unknown cause. So the zero of these shifts is unsure by about that much, and those from the blank were mostly more negative than the measured ones. This layer's mean shift is negative from the blank and positive from the stack with no layer, so the calculation doesn't show which way it moves a threshold.", "threshold_shift_of_all_cells_V": {"mean": -0.131, "standard_error": 0.058, "cells": 126, "mean_from_the_stack_with_no_layer": 0.15}, "r2SCAN": {"vacuum_step_hafnia_less_silica_eV": -1.098, "slab_gap_eV": 3.471, "highest_filled_state_shares": {"Si": 0.0, "O": 0.95, "Hf": 0.05, "Th": 0.0, "Nb": 0.0}, "lowest_empty_state_shares": {"Si": 0.01, "O": 0.31, "Hf": 0.02, "Th": 0.0, "Nb": 0.66}, "threshold_shift_V": -0.149, "largest_force_left_eV_per_angstrom": 0.113, "dopants": {"Nb": {"effective_coordination_number": 4.57, "oxygen_bond_angstrom": 1.913, "share_of_its_oxygens_on_Si": 0.24, "share_of_its_oxygens_on_Hf": 0.52}, "Th": {"effective_coordination_number": 5.56, "oxygen_bond_angstrom": 2.355, "share_of_its_oxygens_on_Si": 0.2, "share_of_its_oxygens_on_Hf": 0.5}}, "Si_O_Si_bridges": 44, "oxygens_on_one_Si": 8, "O_O_bonds": 0}, "structure_from_the_learned_potentials": {"cell_angstrom": [10.5, 10.5, 30.0], "elements": "Si O O O O O O Si O Si O O Si O Si Si O O O O O O O Si O Si Si Si O Si O O Si O Si O O O Si Si O O O O O O Si Si O O O O O O Si Si O O O O O Si Si O O O O Si O Si O Si Hf O O Hf O O Hf Hf Hf O O Hf O O Hf O O O O O O Hf Hf O O Hf O O O O O O O O Hf O O Hf O O Hf Hf O O Hf O O O O O O Hf O Hf O O O Hf O O O Hf Hf Hf Hf O O O O O Hf Hf Th O O O O O O Nb O O O O Nb O O O Nb Nb O Nb O O O O Nb O Th", "tags": "111010101010111010011001010101100011111010010110000111001101001101000001211112221112221121212212111211121112221221221211222121111212212121212222111111111111111111111111111", "positions_angstrom": [[6.987, 4.26, 12.074], [3.265, 9.832, 11.005], [2.601, 7.749, 17.24], [4.388, 4.452, 6.221], [2.361, 7.554, 12.022], [7.135, 4.186, 6.154], [1.693, 1.345, 11.696], [8.097, 5.47, 6.53], [6.7, 2.7, 12.318], [2.338, 1.19, 5.966], [6.3, 1.411, 9.979], [5.652, 2.505, 7.599], [5.639, 7.66, 9.77], [6.913, 6.678, 10.011], [9.636, 3.609, 12.99], [0.326, 8.301, 8.591], [10.027, 0.383, 10.468], [5.387, 7.601, 8.199], [7.51, 8.94, 7.132], [6.507, 0.2, 12.382], [2.994, 4.929, 13.61], [2.685, 3.723, 7.934], [7.8, 0.941, 7.723], [0.335, 1.739, 10.864], [9.202, 10.196, 5.577], [5.97, 1.48, 11.592], [0.176, 9.542, 5.908], [1.685, 4.233, 14.273], [9.549, 5.746, 5.829], [3.152, 0.946, 11.099], [4.766, 6.565, 14.568], [5.148, 8.707, 5.937], [6.307, 1.23, 8.37], [0.181, 9.492, 7.523], [2.859, 8.292, 10.641], [5.674, 5.064, 12.62], [9.739, 8.384, 9.772], [4.153, 7.375, 10.333], [7.288, 5.287, 9.254], [5.132, 10.328, 6.194], [8.387, 4.667, 12.827], [1.743, 5.409, 5.994], [5.978, 4.854, 8.435], [0.564, 4.356, 13.097], [0.517, 6.892, 7.8], [3.358, 1.703, 9.666], [4.591, 5.086, 13.91], [0.481, 6.482, 6.226], [0.49, 7.967, 5.441], [2.345, 2.781, 5.508], [3.814, 0.568, 5.648], [6.12, 9.048, 10.43], [1.755, 8.386, 9.458], [9.784, 2.6, 11.734], [2.765, 4.144, 6.363], [6.256, 7.944, 6.868], [7.442, 4.297, 10.504], [6.424, 8.775, 15.935], [8.501, 5.274, 8.105], [4.383, 1.551, 11.931], [6.557, 0.323, 5.531], [7.849, 10.387, 6.462], [6.801, 9.211, 11.898], [0.301, 9.201, 12.278], [1.267, 0.123, 5.336], [0.882, 2.521, 9.544], [5.297, 0.058, 7.819], [2.272, 2.344, 8.679], [1.971, 1.234, 7.549], [5.749, 4.013, 7.045], [7.004, 6.656, 6.25], [9.74, 9.402, 11.055], [10.03, 2.195, 24.229], [9.914, 7.405, 20.8], [7.171, 3.946, 21.005], [0.506, 5.672, 20.528], [7.123, 0.552, 20.903], [3.632, 3.944, 24.655], [2.189, 7.442, 23.134], [4.78, 5.692, 24.221], [3.095, 3.906, 19.299], [4.597, 0.427, 20.813], [4.663, 7.369, 20.608], [10.028, 5.694, 24.237], [6.03, 5.693, 22.636], [6.072, 0.442, 24.603], [0.404, 2.206, 20.559], [1.634, 9.692, 18.799], [8.88, 7.445, 24.664], [4.103, 9.277, 19.06], [8.883, 0.451, 24.663], [9.949, 0.38, 20.856], [8.881, 3.943, 24.659], [4.778, 9.19, 24.227], [0.528, 9.164, 20.515], [0.779, 9.188, 22.652], [8.462, 3.993, 17.118], [8.435, 3.97, 19.265], [9.884, 3.976, 20.789], [0.823, 3.946, 24.602], [7.056, 9.119, 19.081], [4.989, 3.954, 14.966], [1.888, 3.895, 20.992], [3.307, 9.191, 22.84], [7.153, 7.382, 20.999], [9.659, 5.674, 18.93], [3.21, 7.226, 19.139], [8.559, 2.195, 22.84], [0.823, 0.444, 24.602], [7.445, 7.444, 23.13], [9.34, 2.137, 19.203], [3.631, 7.442, 24.654], [10.03, 9.194, 24.239], [5.792, 5.643, 20.504], [8.558, 9.196, 22.852], [3.304, 5.693, 22.838], [8.459, 0.291, 19.366], [0.786, 2.193, 22.646], [4.6, 3.938, 20.733], [8.442, 7.701, 14.714], [0.778, 5.697, 22.65], [3.31, 2.191, 22.845], [6.072, 3.949, 24.602], [5.751, 2.246, 20.516], [3.632, 0.44, 24.658], [5.698, 9.145, 20.518], [1.998, 0.427, 20.979], [4.226, 2.042, 19.038], [1.898, 5.614, 19.069], [7.446, 0.445, 23.135], [1.969, 7.547, 20.81], [8.557, 5.696, 22.849], [6.071, 7.439, 24.598], [8.433, 7.388, 19.327], [7.443, 3.946, 23.13], [8.459, 9.196, 16.222], [4.778, 2.192, 24.234], [9.573, 9.134, 19.083], [6.032, 2.199, 22.651], [4.421, 5.566, 18.795], [0.822, 7.445, 24.612], [6.032, 9.188, 22.645], [2.194, 3.942, 23.129], [2.195, 0.441, 23.131], [9.41, 5.768, 15.984], [7.075, 5.72, 15.603], [0.079, 9.172, 16.386], [8.38, 9.078, 11.784], [7.085, 5.66, 18.96], [1.738, 2.159, 19.014], [6.728, 2.744, 18.813], [1.838, 9.33, 16.712], [0.983, 4.664, 15.686], [2.651, 0.649, 16.906], [8.729, 0.23, 14.857], [8.672, 7.439, 17.275], [3.166, 0.468, 19.431], [9.32, 2.955, 14.424], [2.084, 2.658, 14.671], [0.056, 2.058, 16.675], [1.861, 2.388, 16.524], [1.363, 8.211, 13.473], [3.09, 3.611, 17.246], [6.503, 7.427, 14.718], [2.283, 9.216, 14.781], [6.906, 2.248, 15.851], [0.484, 6.936, 14.314], [8.326, 0.427, 17.337], [8.675, 1.784, 15.839], [6.258, 8.13, 12.943], [6.04, 4.048, 16.851]]}, "structure_after_r2SCAN": {"cell_angstrom": [10.5, 10.5, 30.0], "elements": "Si O O O O O O Si O Si O O Si O Si Si O O O O O O O Si O Si Si Si O Si O O Si O Si O O O Si Si O O O O O O Si Si O O O O O O Si Si O O O O O Si Si O O O O Si O Si O Si Hf O O Hf O O Hf Hf Hf O O Hf O O Hf O O O O O O Hf Hf O O Hf O O O O O O O O Hf O O Hf O O Hf Hf O O Hf O O O O O O Hf O Hf O O O Hf O O O Hf Hf Hf Hf O O O O O Hf Hf Th O O O O O O Nb O O O O Nb O O O Nb Nb O Nb O O O O Nb O Th", "tags": "111010101010111010011001010101100011111010010110000111001101001101000001211112221112221121212212111211121112221221221211222121111212212121212222111111111111111111111111111", "positions_angstrom": [[7.232, 4.153, 11.999], [3.368, 9.856, 10.958], [3.095, 7.692, 17.04], [4.388, 4.452, 6.221], [2.401, 7.575, 11.956], [7.135, 4.186, 6.154], [1.804, 1.339, 11.698], [8.097, 5.47, 6.53], [6.915, 2.601, 12.286], [2.338, 1.19, 5.966], [6.339, 1.367, 9.984], [5.652, 2.505, 7.599], [5.671, 7.625, 9.765], [6.914, 6.61, 10.027], [9.906, 3.604, 12.945], [0.326, 8.301, 8.591], [10.243, 0.336, 10.367], [5.387, 7.601, 8.199], [7.51, 8.94, 7.132], [6.318, 0.113, 12.421], [3.337, 4.886, 13.474], [2.685, 3.723, 7.934], [7.8, 0.941, 7.723], [0.454, 1.699, 10.859], [9.202, 10.196, 5.577], [6.024, 1.459, 11.601], [0.176, 9.542, 5.908], [2.047, 4.133, 14.103], [9.549, 5.746, 5.829], [3.249, 0.973, 11.067], [5.167, 6.419, 14.579], [5.148, 8.707, 5.937], [6.307, 1.23, 8.37], [0.181, 9.492, 7.523], [2.906, 8.33, 10.588], [5.95, 5.005, 12.518], [9.765, 8.35, 9.8], [4.179, 7.374, 10.314], [7.307, 5.247, 9.244], [5.132, 10.328, 6.194], [8.647, 4.619, 12.686], [1.743, 5.409, 5.994], [5.978, 4.854, 8.435], [0.879, 4.282, 12.96], [0.517, 6.892, 7.8], [3.394, 1.702, 9.62], [4.923, 4.995, 13.831], [0.481, 6.482, 6.226], [0.49, 7.967, 5.441], [2.345, 2.781, 5.508], [3.814, 0.568, 5.648], [6.194, 9.006, 10.396], [1.78, 8.428, 9.426], [9.905, 2.478, 11.793], [2.765, 4.144, 6.363], [6.256, 7.944, 6.868], [7.577, 4.195, 10.413], [6.857, 8.695, 15.814], [8.501, 5.274, 8.105], [4.441, 1.673, 11.882], [6.557, 0.323, 5.531], [7.849, 10.387, 6.462], [6.851, 9.214, 11.863], [0.326, 9.156, 12.296], [1.267, 0.123, 5.336], [0.922, 2.565, 9.568], [5.297, 0.058, 7.819], [2.272, 2.344, 8.679], [1.971, 1.234, 7.549], [5.749, 4.013, 7.045], [7.004, 6.656, 6.25], [9.83, 9.424, 11.04], [10.511, 2.108, 24.04], [10.389, 7.301, 20.61], [7.647, 3.862, 20.825], [0.987, 5.592, 20.33], [7.594, 0.467, 20.73], [4.113, 3.857, 24.467], [2.67, 7.356, 22.945], [5.261, 5.605, 24.033], [3.569, 3.812, 19.124], [5.066, 0.345, 20.632], [5.136, 7.282, 20.402], [10.509, 5.607, 24.048], [6.511, 5.606, 22.448], [6.553, 0.355, 24.414], [0.882, 2.12, 20.378], [2.107, 9.606, 18.611], [9.361, 7.359, 24.475], [4.595, 9.206, 18.856], [9.364, 0.364, 24.475], [10.435, 0.291, 20.687], [9.362, 3.856, 24.47], [5.26, 9.103, 24.038], [1.011, 9.075, 20.329], [1.26, 9.101, 22.463], [8.894, 3.836, 16.983], [8.906, 3.878, 19.103], [10.365, 3.909, 20.601], [1.304, 3.859, 24.413], [7.54, 9.036, 18.925], [5.337, 3.806, 14.815], [2.361, 3.812, 20.804], [3.788, 9.104, 22.651], [7.623, 7.292, 20.813], [10.148, 5.583, 18.688], [3.696, 7.136, 18.933], [9.04, 2.109, 22.651], [1.304, 0.358, 24.413], [7.926, 7.358, 22.941], [9.814, 2.048, 19.044], [4.113, 7.356, 24.466], [10.512, 9.107, 24.05], [6.271, 5.56, 20.321], [9.039, 9.11, 22.664], [3.785, 5.606, 22.65], [8.944, 0.195, 19.211], [1.267, 2.106, 22.458], [5.072, 3.854, 20.552], [8.82, 7.648, 14.516], [1.259, 5.61, 22.461], [3.792, 2.105, 22.656], [6.554, 3.862, 24.413], [6.218, 2.154, 20.339], [4.113, 0.354, 24.469], [6.167, 9.064, 20.335], [2.485, 0.336, 20.786], [4.707, 1.957, 18.846], [2.389, 5.531, 18.878], [7.927, 0.359, 22.947], [2.45, 7.461, 20.605], [9.038, 5.609, 22.66], [6.553, 7.352, 24.409], [8.906, 7.313, 19.14], [7.924, 3.859, 22.941], [8.911, 9.131, 15.988], [5.26, 2.106, 24.046], [10.062, 9.048, 18.915], [6.514, 2.112, 22.463], [4.91, 5.467, 18.596], [1.303, 7.358, 24.423], [6.514, 9.102, 22.456], [2.675, 3.855, 22.94], [2.676, 0.355, 22.942], [9.848, 5.629, 15.922], [7.514, 5.624, 15.509], [0.528, 9.079, 16.17], [8.418, 9.406, 11.717], [7.573, 5.578, 18.786], [2.215, 2.074, 18.839], [7.191, 2.657, 18.654], [2.296, 9.266, 16.532], [1.436, 4.52, 15.563], [3.11, 0.573, 16.728], [9.222, 0.258, 14.714], [9.112, 7.414, 17.102], [3.646, 0.381, 19.232], [9.645, 3.115, 14.449], [2.478, 2.558, 14.454], [0.525, 1.98, 16.537], [2.317, 2.319, 16.321], [1.502, 8.218, 13.447], [3.555, 3.52, 17.071], [6.9, 7.324, 14.626], [2.666, 9.167, 14.593], [7.303, 2.133, 15.755], [0.845, 6.822, 14.312], [8.78, 0.325, 17.188], [9.094, 1.753, 15.778], [6.531, 8.004, 12.862], [6.417, 3.938, 16.696]]}, "run_times": ["melt and quench of 2 cells with the learned potential PET-MAD, 64 runs (171 atoms): 2,318 to 5,538 s each on 4 vCPUs (AMD EPYC, Intel Xeon).", "r²SCAN relaxation, 128 runs (171 atoms): 137 to 704 s each on 16 vCPUs (AMD EPYC, Intel Xeon).", "HSE06 single point, 4 runs (171 atoms): 494 to 1,164 s each on 16 vCPUs (AMD EPYC, Intel Xeon)."]}